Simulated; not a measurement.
{"formula": "NdFe2Si2", "space_group": "I4/mmm", "property": "electric field gradients and quadrupole couplings", "method": {"name": "r²SCAN", "program": "our DFT code", "known_error": "In our tests on 74 crystals, none a known magnet or with a U, 83 quadrupole couplings lay typically 10% from the measured ones, but small ones can be far off, and in four salts with nearly degenerate d orbitals Fe's Mössbauer splittings were mostly 1.6 to 3 times too large."}, "notes": ["The gradients are for atoms at rest. Vzz is the tensor's principal value of largest size.", "The gradients are those of the magnetic state, whose order, uneven filling of the orbitals or slight distortion can give a site a gradient or an asymmetry that the structure's symmetry forbids. Where it makes a site's atoms differ, the largest is given.", "In our tests on five metals of lanthanides with 4f in the core, each relaxed in both codes, our DFT code's and VASP's gradients at atoms other than the lanthanide and Pt differed by up to a quarter, and small ones and their asymmetries by more.", "The remaining notes are on the crystal's structure and ground state.", "Nd is calculated as trivalent, with its 4f electrons held in the core, so their moment and levels are left out. Its PAW file is pslibrary's, regenerated with an added f projector that was set by agreement with VASP.", "r²SCAN can give a metal moments that are too large, or that the real one lacks, and can choose the wrong order."], "caution": "Some of these results are doubtful; see the notes after them.", "values": {"sites": {"Nd": {"Vzz_1e21_V_per_m2": null}, "Fe": {"Vzz_1e21_V_per_m2": -1.53, "asymmetry": 0.0, "Vzz_axis": "along c"}, "Si": {"Vzz_1e21_V_per_m2": 2.23, "asymmetry": 0.0}}}, "structure": {"cell": {"a": 3.958, "c": 10.526}, "sites": [["Nd", "2a", 0, 0, 0], ["Fe", "4d", 0, 0.5, 0.25], ["Si", "4e", 0, 0, 0.3821]], "relaxed_in": "r²SCAN", "starting_structure": "a calculated one from the Materials Project"}, "ground_state": {"method": "r²SCAN", "program": "our DFT code", "energy_above_hull_meV_per_atom": 0, "magnetic_order_without_4f_moments": "ferromagnetic"}, "notes_on_the_results": {"notes": ["In 10²¹ V/m², Vzz comes out as −2.95 (asymmetry 0.00) at Nd. That isn't given as a value, since the 4f electrons are frozen as a round shell, which leaves out their own gradient.", "By Löwdin's projections, Fe's d orbitals hold 6.73 electrons, and dxy + dx²−y² − (dxz + dyz)/2 − dz² is −0.09, with z along the axis of Vzz. These counts move charge from anions to cations, so they compare only between sites with like neighbours, and to about 0.03 electron. A positive imbalance makes Vzz more positive, but uneven p orbitals, which aren't counted, often outweigh it.", "At Si, a coarser mesh of k-points may change the gradient by up to a quarter, or by 0.04 × 10²¹ V/m² where it is small."]}, "run_times": {"this_property": ["Our DFT code, r²SCAN single point with electric field gradients (5 atoms, 5,400 k-points, spin-polarised): 26 s on 16 vCPUs (AMD EPYC).", "Our DFT code, r²SCAN single point with electric field gradients (5 atoms, 2,304 k-points, spin-polarised): 47 s on 4 vCPUs (AMD EPYC).", "Our DFT code, r²SCAN single point (5 atoms, 1,125 k-points, spin-polarised): 23 s on 4 vCPUs (AMD EPYC).", "Together these used 12 vCPU-minutes."]}}